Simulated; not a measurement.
{"formula": "Mg5Zn4", "space_group": "C2/m", "property": "relaxed structure and formation energy", "method": {"name": "r²SCAN", "program": "dft", "known_error": "On alloys and other crystals with few anions or none in our tests, it missed measured formation enthalpies by 0.05 eV per atom and volumes by 1.5% on average. Its competing phases and elements may have used any of our builds. Put on one zero, their energies agreed within 0.13 meV per atom in nine of ten, but about one magnetic run in fifty ended in another state."}, "notes": ["A learned potential took the relaxation's first steps, and DFT finished it. No distortion of lower symmetry was looked for, except any that an order of spins or orbitals brings, so the crystal may be unstable against one.", "The hull is built from a list of measured and predicted phases of these elements, in the same method. Most of those were relaxed by a learned potential and then loosely by DFT, which in a few left the potential's cell as it was.", "The states at the Fermi level are averaged over about 0.1 eV.", "A label such as Mg1 counts that element's sites, in the structure's order.", "The formation energy is relative to hcp Mg and hcp Zn.", "Our list of phases has no other structure of this formula, so none was compared."], "structure": {"cell": {"a": 9.726, "b": 4.378, "c": 8.739, "beta": 112.47}, "sites": [["Mg", "2a", 0, 0, 0], ["Mg", "4i", 0.1052, 0, 0.3968], ["Mg", "4i", 0.2368, 0, 0.8259], ["Zn", "4i", 0.3806, 0, 0.3815], ["Zn", "4i", 0.4611, 0, 0.1486]], "relaxed_in": "r²SCAN", "before_relaxation": {"source": "a calculated one from the Alexandria database", "space_group": "C2/m", "cell": {"a": 9.804, "b": 4.4, "c": 8.909, "beta": 112.42}, "sites": [["Mg", "2a", 0, 0, 0], ["Mg", "4i", 0.1035, 0, 0.396], ["Mg", "4i", 0.239, 0, 0.8264], ["Zn", "4i", 0.3776, 0, 0.3839], ["Zn", "4i", 0.4602, 0, 0.1514]]}}, "values": {"formation_energy_eV_per_atom": -0.034, "energy_above_hull_meV_per_atom": 76, "cohesive_energy_eV_per_atom": 1.64, "band_gap_eV": 0.0, "states_at_fermi_level_per_eV_per_atom": 0.33, "unenhanced_sommerfeld_coefficient_mJ_per_K2_per_mol_of_atoms": 0.77, "density_g_per_cm3": 3.7, "volume_Å3_per_atom": 19.11, "magnetic_order": "none", "dimensions_of_bonding": 3, "is_polar": false, "nearest_neighbours_Å": {"Zn–Zn": 2.44, "Mg–Zn": 2.65}, "neighbours": {"Mg1": "4 Zn at 2.65 Å and 8 Mg (2 at 3.21, 2 at 3.22 and 4 at 3.27 Å) [distorted icosahedron]", "Mg2": "7 Zn at 2.73 to 3.06 Å and 6 Mg at 3.15 to 3.48 Å", "Mg3": "6 Zn at 2.79 to 2.98 Å and 5 Mg at 3.15 to 3.47 Å", "Zn1": "2 Zn at 2.44 and 2.45 Å (102° apart) and 7 Mg at 2.73 to 3.06 Å", "Zn2": "2 Zn at 2.44 and 2.97 Å and 8 Mg at 2.65 to 3.02 Å"}, "lowest_mixture_of_other_formulas": [{"formula": "MgZn2", "space_group": "P6_3/mmc", "share_of_atoms": 0.667, "formation_energy_eV_per_atom": -0.165, "structure_is_from": "the Materials Project"}, {"formula": "Mg", "share_of_atoms": 0.333}], "energy_above_that_mixture_meV_per_atom": 76}, "notes_on_the_results": {"notes": ["The relaxed crystal is itself among the listed phases, one from Alexandria.", "No lower state came from starting with parallel spins."]}, "run_times": {"relaxation_and_ground_state": ["The learned potential PET-MAD, first guess at the structure, which DFT may not use (9 atoms): 14 s on 4 vCPUs (AMD EPYC).", "r²SCAN single point, 2 runs (9 atoms): 8 s (192 k-points, light settings) and 11 s (64 k-points, spin-polarised) on 4 vCPUs (AMD EPYC).", "r²SCAN single point, 3 runs (9 atoms): from 8 s (192 k-points, spin-polarised, light settings) to 10 s (576 k-points) on 16 vCPUs (AMD EPYC), summing to 26 s.", "r²SCAN relaxation, 2 runs (9 atoms): 11 s (240 k-points, 6 steps) and 15 s (576 k-points, 5 steps) on 16 vCPUs (AMD EPYC).", "r²SCAN single point with band energies (9 atoms, 288 k-points, bands at 377 k-points): 10 s on 16 vCPUs (AMD EPYC).", "Together these used 19 vCPU-minutes."]}}